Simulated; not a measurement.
{"formula": "Hf2ON2", "space_group": "C2/m", "property": "band gap", "method": {"name": "HSE06, without phonons or spin–orbit coupling, but for the values that name the coupling", "program": "dft", "known_error": "In our tests on 150 semiconductors to which it gave 1 to 4 eV, HSE06 missed the measured gap by 0.3 eV on average, and was up to about 1 eV too narrow in ionic ones."}, "notes": ["HSE06's band edges were sought on its k-mesh, at points where the ground state's bands lie at or near their edges, and where its own levels pointed to a narrower gap. So a place that symmetry doesn't fix is usually taken from those bands, and is only rough.", "The change that spin–orbit coupling makes to the gap is from HSE06 made self-consistent with it.", "Coordinates of k are in the reciprocal axes of the conventional cell."], "structure": {"cell": {"a": 10.433, "b": 4.249, "c": 6.736, "beta": 115.42}, "sites": [["Hf", "4i", 0.0228, 0, 0.28], ["Hf", "4i", 0.3267, 0, 0.9079], ["O", "4i", 0.1384, 0, 0.6175], ["N", "4i", 0.1588, 0, 0.0505], ["N", "4i", 0.4712, 0, 0.7721]], "relaxed_in": "r²SCAN", "starting_structure": "a calculated one from the Alexandria database"}, "values": {"band_gap_eV": 2.86, "gap_type": "indirect", "valence_top_at": "zone-boundary point k = (0, 0, 0.5)", "conduction_bottom_at": "near k = (1, 0.17, 0)", "least_direct_gap_eV": 3.2, "least_direct_gap_at": "Γ", "band_gap_with_spin_orbit_eV": 2.82, "least_direct_gap_with_spin_orbit_eV": 3.15}, "ground_state": {"method": "r²SCAN", "program": "dft", "energy_above_hull_meV_per_atom": 78, "band_gap_eV": 2.15, "band_gap_with_spin_orbit_eV": 2.13, "magnetic_order": "none"}, "notes_on_the_results": {"notes": ["The remaining notes are on the crystal's structure and ground state.", "The crystal lies 78 meV per atom above another structure of this formula, one from the Materials Project in space group P1."]}, "run_times": {"this_property": ["HSE06 single point with band energies, 2 runs (10 atoms): 11 s (30 k-points, bands at 1 k-point) and 18 s (72 k-points, bands at 5 k-points) on 16 vCPUs (AMD EPYC).", "HSE06+SOC single point with band energies (10 atoms, 30 k-points, bands at 1 k-point): 68 s on 16 vCPUs (Intel Xeon).", "Together these used 26 vCPU-minutes."]}}